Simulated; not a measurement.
{"formula": "Rb4Sc3UTe8", "space_group": "R-3m", "property": "band gap", "method": {"name": "HSE06, without phonons or spin–orbit coupling", "program": "dft", "known_error": "We have no test on such magnets, and in our tests on four magnetic dioxides of actinides HSE06 missed the measured gap by 0.3 eV on average."}, "notes": ["Whether the gap is direct is left open, since the calculated cell is nearly 4 copies of a smaller one, whose bands it folds together.", "Spin–orbit coupling, which is left out, splits the 5f bands of uranium, and may change this gap markedly.", "HSE06 with spin–orbit coupling isn't set up here for magnets.", "The remaining notes are on the crystal's structure and ground state.", "A partly filled 5f shell has several states in r²SCAN, and a calculation can end in one that is up to 0.1 eV per atom above the lowest, with another gap and another ranking of the magnetic orders.", "The ground state's moments on uranium are the spins alone, without the orbital moments that spin–orbit coupling brings. The real moments on uranium, and their order, may be quite different, or they may vanish.", "r²SCAN+rVV10 can choose the wrong magnetic order, or give one to a crystal that really has none."], "caution": "Some of these results are doubtful; see the notes after them.", "values": {"band_gap_eV": 1.05, "gap_type": null, "least_direct_gap_eV": null, "band_gap_with_spin_orbit_eV": null}, "structure": {"cell": {"a": 8.769, "c": 25.236}, "sites": [["Rb", "3a", 0, 0, 0], ["Rb", "9e", 0.5, 0, 0], ["Sc", "9d", 0.5, 0, 0.5], ["U", "3b", 0, 0, 0.5], ["Te", "6c", 0, 0, 0.2299], ["Te", "18h", 0.1588, 0.8412, 0.101]], "relaxed_in": "r²SCAN+rVV10", "starting_structure": "a calculated one from the Alexandria database"}, "ground_state": {"method": "r²SCAN+rVV10", "program": "dft", "energy_above_hull_meV_per_atom": 13, "band_gap_eV": 0.14, "band_gap_with_spin_orbit_eV": 0.0, "magnetic_order": "ferromagnetic", "kind_of_order_is_decided_in_this_method": false}, "notes_on_the_results": {"notes": ["HSE06's state is the lower of two that were found with the d or f orbitals filled differently, by 2 meV per atom.", "The remaining notes are on the crystal's structure and ground state.", "The magnetic order is undecided, since the lowest states are too close to rank with confidence."]}, "run_times": {"this_property": ["HSE06 single point with band energies (16 atoms, 16 k-points, bands at 2 k-points, spin-polarised): 6.5 min on 16 vCPUs (Intel Xeon).", "HSE06 single point with band energies (16 atoms, 16 k-points, bands at 2 k-points, spin-polarised): 4.0 min on 32 vCPUs (Intel Xeon).", "PBEsol+U single point, 2 runs (16 atoms, 9 k-points, spin-polarised): 26 s to 1.9 min each on 4 vCPUs (Intel Xeon).", "PBEsol+U search for the lowest filling of the orbitals (16 atoms, 9 k-points, spin-polarised, light settings): 6.3 min on 4 vCPUs (Intel Xeon).", "Together these used 4.4 vCPU-hours."]}}